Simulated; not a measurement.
{"what": "Modifying a surface, as before an etch: N replaced by 3 F, on a rearranged form of bare β-Si₃N₄(0001)", "coverage": "4 exchanges in the cell, which is 2.7 per nm², or 4/3 for each (1×1) cell of the unreconstructed face", "series": "The coverage changes, through 1, 2, 3, 4, 6 and 8 in the cell.", "method": "Plane-wave PAW DFT in our DFT code, with a smooth cutoff centred on 570 eV, a Γ-centred 2×2 mesh, a dipole correction, and Gaussian smearing of 0.02 eV, extrapolated to zero. Slabs and gases were relaxed in r²SCAN+rVV10. RPBE, rev-vdW-DF2 and HSE06 are single points on the r²SCAN+rVV10 structures and lattice, and of those only rev-vdW-DF2 has dispersion. The cell keeps the untreated lattice, so a modified layer can be strained. Energies have no zero-point, thermal or spin–orbit terms, and none is a barrier. Each slab's energy had a search for lower electronic states, spin-polarised ones included (a lighter one in HSE06). Each gas is the lowest of a few shapes, in each functional's own lowest spin, which needn't be the measured ground state.", "starting_surface": "H₁₈N₆₀Si₄₅, over 149.9 Å². The slab was cut from the bulk crystal, with five atomic planes. Its lowest layers are held at the bulk's places, and their cut bonds are capped with H. Its top was annealed with the learned potential PET-MAD-S 1.6, and r²SCAN+rVV10 then chose among several forms. This is the cleaved face, whose threefold Si and twofold N atoms have states in the gap. The crystal's own narrow channels run straight through the slab, to its held back. All that, and any count in its name, describes the surface as it was first made. A further search with nothing added, on learned potentials and then in DFT, found a rearranged form, which is the start here. Its energy against the first, in eV a cell, is -1.51 in r²SCAN+rVV10, -1.93 in RPBE and -1.71 in rev-vdW-DF2. Back bonds broken: 3 Si–N. New ones: 9 Si–N. Pairs of tetrahedra that share an edge, which may be unusually reactive: 9, against 0 at first. Atoms other than H, N, O, S and halogens that lie over 1.2 Å from the first places that they best match: 3 Si (up to 2.2 Å). A real surface needn't have this form.", "search": "Basin hopping with short anneals, on the learned potentials PET-MAD-XS and PET-MAD-S (1.6), which have no spin, tried 10,622 structures, with the added atoms on the surface, in its bonds and beneath it. From the lowest, 200 more were tried on another learned potential. The lowest from a search that began on the surface as it was first made was a start and a candidate too. The lowest structures with other added elements were also tried here, first on a learned potential. The surface's own atoms could move, but none was added or lost beyond the exchange, which fixes only the net composition. A structure didn't count if a molecule had come off, if two like added atoms had bonded, if one lay among the held atoms, or if it stood over 6 Å above the starting top. DFT calculated 19 of them and relaxed 12, with PET-MAD-S choosing the optimiser's steps. The lowest in this cell needn't be the real surface's form, nor one that it can reach.", "known_errors": "This surface's values haven't been checked against measurements. On elemental metals, r²SCAN+rVV10 overbound 14 measured adatoms by a mean 12% of their bonds (0.41 eV), and RPBE erred by 5%. Against nine measured enthalpies of reactions among main-group gases, the bare electronic energies were off by a mean 2% (0.16 eV) in r²SCAN+rVV10, 8% in RPBE, 5% in rev-vdW-DF2 and 2% in HSE06. Against four of tungsten's fluorides, which also lack spin–orbit coupling, r²SCAN+rVV10 overbound by a mean 7% (0.9 eV). Removal energies haven't been checked against measurements, and aren't etch rates. They can jump by several eV between coverages, with how well the hole heals. Of about 1,600 whose remaining atoms another calculation also reached, a fifth were over 10% lower with the rest in its lowest known form. RPBE's removal energies can be far below the others'. In one test each on Si, TiN and HfO₂, relaxing the slabs in RPBE at its own volume raised them by 1, 5 and 19% (up to 0.65 eV), which closed under a fifth of that difference. A second search, twice as hard and from another seed, ended over 0.05 eV a cell above or below the first in 3 of 78 plain overlayers, and in 33 of 76 rebuilt layers. Those 33 differed by a median 3% of the mean reaction energy (0.04 eV), and four by over 10%. On the same structures and one k-point, VASP differed from our DFT code by a mean 0.7% in both 173 reaction energies (0.01 eV) and 100 removal energies (0.03 eV). Lower structures can still have been missed. A rebuilt layer's shift of levels depends on the structure that its search ended in, which all the methods share. In 76 such layers a second search moved it by a mean 22% (0.24 eV) in r²SCAN+rVV10, and by up to 2 eV, with a change of sign. It moved 78 plain overlayers' shifts by a mean 4%, and seven of those by 0.05 to 0.5 eV.", "lowest_structure_in_r²SCAN+rVV10": "Back bonds broken in the cell, besides those of the atoms that were exchanged: 2. Added atoms that lie beneath a neighbour: 0. Atoms other than H, N, O, S and halogens that lie over 1.2 Å from the starting places that they best match: 5 Si (up to 1.4 Å). New bonds among the surface's own atoms: 2 Si–N. These changes count from the rearranged start. Of the back bonds of the surface as it was first made it breaks fewer (none), so some may only undo that rearrangement.", "reaction_energies_eV (negative is downhill)": [{"reaction": "N(surface) + 3 HF(g) → 3 F(surface) + NH₃(g)", "mean_from_the_starting_surface": {"r²SCAN+rVV10": -7.64, "RPBE": -6.42, "rev-vdW-DF2": -6.87, "HSE06": -7.26}, "methods_on_its_sign": "they agree", "mean_from_3_to_4_in_the_cell": {"r²SCAN+rVV10": -2.74, "RPBE": -1.43, "rev-vdW-DF2": -2.23, "HSE06": -2.02}}, {"reaction": "N(surface) + 3/2 F₂(g) → 3 F(surface) + 1/2 N₂(g)", "mean_from_the_starting_surface": {"r²SCAN+rVV10": -15.08, "RPBE": -13.71, "rev-vdW-DF2": -14.16, "HSE06": -14.87}, "methods_on_its_sign": "they agree"}], "taking_off_an_atom": {"about": "The energy to take one atom of the surface into the gas, alone or with ligands from within 5 Å. PET-MAD-S ranked up to 12 unlike atoms that have enough within that reach, mostly with only their own and the nearest others, and DFT relaxed what the easiest of those left behind. That had no further search, so each value is an upper bound on its reaction's energy in this cell. A lone atom was taken from a modified site. Bonds and moves are net changes, since a like atom can drop into the hole. Only these products were tried.", "from_this_surface": [{"leaves_as": "SiF₄(g)", "its_unpaired_electrons_in_r²SCAN+rVV10": 0, "energy_eV": {"r²SCAN+rVV10": 5.67, "RPBE": 4.11, "rev-vdW-DF2": 5.13, "HSE06": 5.17}, "methods_on_the_sign": "they agree", "bonds_cut": {"Si–N": 2, "Si–F": 2}, "its_ligands": "It had 2 of its 4 ligands, and took 2 from other atoms.", "atoms_tried": 12, "largest_move_of_the_rest_Å": 0.45}]}, "the_modified_layer": {"about": "All in r²SCAN+rVV10, as means over each group. For the surface's own atoms, two numbers are the values before and after the modification. Bonds are judged by distance. A back bond joins two of the starting surface's atoms, other than H and terminal groups, and counts as broken once it's 25% longer or another atom has gone into it. ICOHP (more negative for a stronger covalent bond, and not a bond energy) and the bond order ICOBI come from our DFT code's own, still provisional projection, and compare only between bonds of the same elements. Bader's charges are left out where their basins are in doubt. Löwdin's depend on the projection, and show only trends.", "added_atoms": [{"atoms": "12 F, bonded to 1 Si", "height_over_those_Å": 1.08, "Bader_charge_e": -0.86, "Löwdin_charge_e": -0.45, "F–Si": {"length_Å": 1.573, "ICOHP_eV": -9.06, "ICOBI": 0.68}}], "lowest_and_highest_added_atom_over_the_starting_top_Å": [-0.77, 0.87], "mean_distance_to_the_nearest_like_added_atom_Å": {"F": 2.75}, "the_surface's_atoms": [{"atoms": "8 Si, bonded to 1 F of the added atoms", "rise_Å": 0.19, "Bader_charge_e": [3.1, 3.26], "change_of_Löwdin_charge_e": 0.21, "back_bonds_an_atom": {"before": 3.8, "kept": 2.8, "broken": 0.2, "lost_in_the_exchange": 0.8, "new": {"N": 0.2}}, "kept_back_bonds": {"to": "N", "length_Å": [1.772, 1.725], "ICOHP_eV": [-7.54, -8.12], "ICOBI": [0.778, 0.791]}}, {"atoms": "2 Si, bonded to 2 F of the added atoms", "rise_Å": 0.29, "Bader_charge_e": [3.09, 3.3], "change_of_Löwdin_charge_e": 0.33, "back_bonds_an_atom": {"before": 3.5, "kept": 2.0, "lost_in_the_exchange": 1.5}, "kept_back_bonds": {"to": "N", "length_Å": [1.77, 1.732], "ICOHP_eV": [-7.34, -8.05], "ICOBI": [0.748, 0.783]}}], "broken_back_bonds_in_the_cell": 2}, "levels_eV": {"about": "The edges are the highest filled and lowest empty levels on the mesh, from the vacuum over the top face. The whole slab's are often states of its untreated back, so the upper half's take only levels with a third or more of their weight above about the starting slab's middle, and can jump by 1 eV or more as a level crosses that share. They are a thin slab's, which may be surface states, and aren't the bulk's ionisation energy or electron affinity.", "edges": {"r²SCAN+rVV10": {"before": {"whole_slab": [-6.38, -3.11], "upper_half": [-6.38, -3.11]}, "after": {"whole_slab": [-7.42, -2.75], "upper_half": [-7.42, -2.42]}}, "HSE06": {"before": {"whole_slab": [-6.97, -2.82], "upper_half": [-6.97, -2.82]}, "after": {"whole_slab": [-8.1, -3.03], "upper_half": [-8.1, -2.22]}}}, "rise_of_the_vacuum_level_over_the_held_atoms'_potential": {"r²SCAN+rVV10": 0.84, "RPBE": 0.81, "rev-vdW-DF2": 0.8, "HSE06": 0.93}}, "other_structures": {"others_that_r²SCAN+rVV10_relaxed_to_within_0.01_to_0.2_eV_a_cell": 2}, "structure": {"about": "Relaxed in r²SCAN+rVV10, in Cartesian Å, and without its 60 deepest atoms.", "cell": [[13.158, 0.0, 0.0], [-6.579, 11.395, 0.0], [0.0, 0.0, 27.0]], "added": ["F 4.19 4.58 10.36", "F -1.13 7.49 10.31", "F 0.01 5.28 10.25", "F 2.02 9.43 10.25", "F 1.95 1.87 10.24", "F 10.50 0.72 10.21", "F 7.30 8.71 10.20", "F 7.27 1.11 10.19", "F 8.59 5.71 10.18", "F -2.90 9.17 10.08", "F 2.04 4.40 9.12", "F -2.16 6.13 8.72"], "others": ["Si -1.71 8.53 9.28", "Si 0.96 5.56 9.04", "Si 1.25 8.83 9.02", "Si 4.94 4.28 9.01", "Si 11.46 0.43 9.01", "Si 1.24 1.23 9.00", "Si 7.05 9.69 8.99", "Si 7.03 2.08 8.99", "Si 7.86 5.03 8.97", "N -0.31 9.51 8.95", "N 1.67 7.09 8.94", "N 5.36 10.20 8.94", "N -0.40 1.63 8.93", "N 8.21 3.30 8.93", "N 5.36 2.63 8.92", "N -4.96 10.92 8.91", "N 6.23 5.46 8.90", "N 4.41 7.60 7.73", "N 4.38 0.01 7.70", "N 10.95 3.72 7.68", "N -2.17 8.63 7.58", "N 0.13 5.24 7.55", "Si 2.69 7.44 7.55", "Si 5.12 9.17 7.55", "Si -3.92 11.24 7.54", "Si 5.43 6.19 7.54", "Si 5.10 1.60 7.53", "Si -1.19 2.33 7.53", "Si 9.22 3.58 7.53", "N 4.28 4.88 7.52", "N 2.09 9.07 7.52", "N 10.82 1.02 7.52", "N 2.10 1.50 7.51", "Si -1.12 10.05 7.51", "N 6.83 8.84 7.50", "Si -1.58 5.30 7.50", "N 6.81 1.23 7.50", "N 8.67 5.23 7.47", "Si -2.65 7.80 6.15", "N 2.18 6.60 6.12", "Si 1.13 5.21 6.11", "Si 3.86 4.02 6.11", "N -0.21 2.39 6.11", "N -4.39 10.38 6.11", "N 4.62 10.01 6.11", "N 4.59 2.43 6.10", "Si 1.53 2.25 6.10", "N 6.38 6.21 6.09", "Si 1.54 9.82 6.09", "Si 7.76 8.95 6.09", "N 2.15 3.84 6.09", "Si 8.12 6.04 6.09", "N 8.76 2.76 6.09", "Si 10.46 0.19 6.09", "Si 7.75 1.34 6.09", "N -1.99 6.20 6.09", "N -4.35 7.61 6.08", "N -0.19 10.01 6.07", "N 2.20 11.39 6.03"]}, "run_times": ["r²SCAN+rVV10 relaxation of the starting surface in our DFT code, with other functionals' single points, 2 runs (123 atoms): 472 to 1,099 s each on 16 vCPUs (AMD EPYC, Intel Xeon).", "r²SCAN+rVV10 relaxations of a gas in our DFT code, with other functionals' single points, 5 runs (2 to 5 atoms): 56 to 1,851 s each on 8 vCPUs (AMD EPYC).", "relaxations with the treatment undone, on the learned potential PET-MAD-S (1.6): 190 s on 16 vCPUs (AMD EPYC).", "HSE06 single points in our DFT code, from r²SCAN+rVV10's states, 2 runs (123 to 131 atoms): 32 to 53 s each on one H100.", "basin hopping on the learned potentials PET-MAD-XS and PET-MAD-S (1.6), 3 runs (131 atoms): 3,010 to 3,825 s each on 16 vCPUs (AMD EPYC, Intel Xeon).", "random changes to structures, with no calculation: 10 s on 4 vCPUs (Intel Xeon).", "relaxations with a learned potential, and not DFT, 3 runs (131 atoms): 2 to 16 s each on one shared H100.", "r²SCAN+rVV10 relaxations of a coverage's candidates in our DFT code, with other functionals' single points (131 atoms): 3,925 s on 16 vCPUs (Intel Xeon).", "r²SCAN+rVV10 relaxations of the surfaces that products leave behind, in our DFT code, with other functionals' single points (126 atoms): 1,011 s on 16 vCPUs (Intel Xeon)."]}